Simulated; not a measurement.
{"material": "amorphous As₂₈Ge₂₆Se₂₈Te₁₈", "family": "infrared chalcogenide glasses", "design": {"base": "As", "second": "Ge", "second_percent": 26, "third": "Te", "third_percent": 18, "fourth": "Se", "fourth_percent": 28}, "nominal_atomic_percent": {"As": 28.0, "Ge": 26.0, "Se": 28.0, "Te": 18.0}, "method": "One cell of this glass, which learned potentials quenched from the melt and DFT then relaxed. One cell's values scatter about the glass's. The melts were cooled under a load, which was chosen to bring six trial glasses near their measured densities. So fast a quench leaves more disorder than a real glass has, and the composition may really crystallise or unmix. VASP then calculated the cells in r²SCAN+rVV10 at one k-point, without spin. A cell counts as relaxed if no force is over 0.15 eV/Å. A learned potential proposes how the ions follow a strain or a field, and directions in which it slides are pinned. That can leave one cell's modulus a fifth too high. The moduli are Voigt's averages, an upper bound. Neighbours are counted within 0.4 Å of the sum of their covalent radii but not across four-membered rings, and their means are over the atoms. The mean bond length averages each kind of bond's median. The formation energy is from the elements' crystals and molecules, whose runs had their own cutoff and k-meshes, with no correction. The electrons' responses are plain r²SCAN's. The spectrum is of independent electrons on a finer mesh, with the empty bands raised by HSE06's shift. Tauc's line is fitted where α is 100,000 to 400,000 per cm. The index is at 1550 nm, from that spectrum alone. The index leaves out the defects' absorption, below the Tauc gap or under 0.25 eV in r²SCAN. A nearly gapless cell's index can be a fifth from the others'.", "check_against_measurements": {"summary": "Against measurements on chalcogenide films and glasses, this method's mean error, and its root-mean-square error in a change, were: density 3% low and 4% (32 cases, and 1 with no value); Young's modulus 14% low and 20% (32 cases); index 7% high and 11% (18 cases); dielectric constant κ 4% high and 24% (8 cases, and 2 with no value); Tauc gap 22% low and 29% (27 cases). Over amorphous materials of all sorts, they were 1% high and 2% for 50 bond lengths, and 1% high and 13% for 53 coordination numbers. Between like materials the Tauc gap did no better than predicting no change. There were too few cases to judge dielectric constant κ. No formation energy or thermal conductivity was compared.", "properties": {"density": {"bar": "met", "least_change_taken_as_resolved": "10%"}, "Young's modulus": {"bar": "missed, with an error in a change of 20%, against a bar of 13% and 44% for predicting no change", "least_change_taken_as_resolved": "22%"}, "refractive index": {"bar": "missed, with an error in a change of 11%, against a bar of 3.5% and 22% for predicting no change", "least_change_taken_as_resolved": "13%"}, "mean bond length": {"bar": "missed, with an error in a change of 2.7% among films, against a bar of 2% and 22% for predicting no change", "least_change_taken_as_resolved": "4%"}, "mean coordination number": {"bar": "missed, with an error in a change of 13% (15% among films), against a bar of 10% and 69% for predicting no change", "least_change_taken_as_resolved": "17%"}}, "failed": {"Tauc gap, between like materials": "an error in a change of 29%, against a bar of 9% and 24% for predicting no change"}}, "atoms_in_the_cell": {"As": 28, "Ge": 26, "Se": 28, "Te": 18}, "density_g_per_cm3": 4.763, "youngs_modulus_gpa": 21.518, "mean_coordination": 2.8, "mean_bond_length_angstrom": 2.492, "formation_energy_ev_per_atom": -0.027, "static_dielectric_constant": 12.643, "refractive_index": 3.245, "tauc_gap_ev": 0.953, "bulk_modulus_gpa": 16.82, "shear_modulus_gpa": 8.361, "electronic_dielectric_constant": 9.517, "hse06_gap_between_levels_at_gamma_ev": 1.29, "failures": [], "structure_from_the_learned_potential": {"cubic_cell_side_angstrom": 14.217, "positions_angstrom": {"As": [[6.653, 12.587, 7.956], [4.518, 13.92, 8.095], [2.493, 9.019, 7.02], [7.009, 6.903, 7.174], [7.556, 6.146, 11.872], [5.376, 10.445, 8.249], [4.722, 13.843, 10.567], [14.215, 9.401, 7.284], [13.938, 5.903, 4.08], [10.526, 12.912, 1.47], [0.368, 5.167, 6.353], [3.427, 11.737, 10.885], [12.733, 6.662, 1.294], [9.384, 8.03, 11.951], [5.188, 3.99, 5.56], [2.46, 3.521, 10.41], [6.938, 12.684, 10.449], [0.432, 9.879, 9.66], [7.523, 4.756, 6.14], [5.612, 10.503, 10.718], [2.136, 13.562, 2.565], [9.842, 10.659, 2.305], [12.705, 8.591, 10.501], [3.279, 11.76, 8.386], [9.057, 0.51, 2.264], [13.298, 7.105, 7.379], [11.779, 4.67, 4.085], [1.847, 11.261, 1.556]], "Ge": [[0.925, 11.801, 5.072], [10.546, 10.066, 6.571], [10.917, 7.649, 6.797], [7.281, 6.094, 0.094], [5.121, 6.433, 8.899], [13.408, 7.86, 12.72], [1.02, 6.563, 0.938], [5.555, 9.235, 1.618], [6.81, 13.781, 1.934], [9.373, 13.103, 13.551], [8.036, 9.518, 1.031], [8.449, 11.552, 4.11], [6.403, 2.444, 4.079], [12.152, 12.798, 6.553], [13.908, 1.323, 4.684], [0.734, 13.781, 12.919], [9.124, 6.982, 8.382], [3.643, 1.723, 11.78], [11.549, 0.136, 11.63], [7.616, 1.099, 11.219], [6.856, 3.522, 11.711], [3.72, 7.195, 3.961], [8.951, 13.923, 4.554], [0.135, 1.553, 9.99], [7.925, 3.585, 8.267], [0.724, 3.898, 2.993]], "Se": [[7.087, 0.763, 5.604], [4.918, 3.213, 13.124], [12.963, 0.808, 13.411], [0.895, 13.562, 10.561], [5.607, 7.239, 11.184], [9.66, 1.215, 12.722], [1.718, 2.37, 8.417], [6.218, 11.994, 3.421], [8.236, 10.02, 5.889], [1.971, 2.548, 4.444], [4.924, 5.215, 3.471], [2.905, 6.785, 6.167], [0.437, 3.219, 11.665], [10.728, 12.106, 11.841], [14.045, 13.279, 3.275], [0.198, 13.292, 6.964], [2.606, 0.747, 13.74], [8.944, 7.331, 1.236], [2.032, 8.08, 2.522], [11.863, 11.104, 4.854], [8.861, 8.92, 9.788], [5.152, 9.096, 3.988], [0.438, 11.614, 13.85], [12.631, 8.946, 0.499], [8.145, 9.878, 12.871], [3.112, 12.908, 4.639], [1.521, 7.508, 13.004], [1.935, 4.41, 0.996]], "Te": [[5.554, 3.735, 9.356], [10.363, 7.066, 4.416], [4.087, 10.937, 0.227], [6.758, 12.784, 13.738], [8.199, 3.706, 0.545], [8.543, 1.107, 8.729], [12.922, 2.44, 2.324], [5.01, 1.386, 2.185], [12.212, 5.566, 13.182], [9.865, 4.767, 9.499], [8.443, 3.946, 3.273], [10.89, 11.735, 8.53], [2.586, 8.275, 9.566], [11.856, 1.312, 9.327], [12.366, 3.755, 6.502], [4.876, 6.914, 0.605], [13.327, 6.137, 9.782], [11.045, 0.733, 5.594]]}}, "structure_relaxed_by_dft": {"cubic_cell_side_angstrom": 14.361, "positions_angstrom": {"As": [[6.563, 12.636, 7.818], [4.467, 14.037, 7.941], [2.49, 9.225, 7.183], [7.192, 6.955, 7.396], [7.765, 6.244, 12.017], [5.326, 10.515, 8.457], [4.678, 0.104, 10.352], [0.005, 9.663, 7.576], [14.313, 5.87, 4.321], [10.543, 13.068, 1.47], [0.893, 4.558, 6.248], [3.666, 12.323, 11.021], [13.025, 6.554, 1.436], [9.5, 8.094, 12.225], [5.321, 4.195, 5.614], [2.323, 3.619, 10.504], [7.54, 12.422, 10.082], [0.572, 9.98, 9.972], [7.666, 4.848, 6.256], [5.737, 10.907, 10.897], [1.758, 13.711, 2.378], [9.827, 10.859, 2.336], [12.956, 8.697, 10.754], [3.244, 11.906, 8.586], [9.153, 0.585, 2.27], [13.555, 7.318, 7.37], [12.074, 4.761, 4.427], [1.748, 11.36, 1.472]], "Ge": [[0.878, 11.87, 5.035], [10.551, 10.157, 6.661], [11.149, 7.794, 7.027], [7.351, 6.348, 0.094], [5.289, 6.493, 9.095], [13.595, 7.775, 12.938], [1.155, 6.48, 0.977], [5.536, 9.487, 1.656], [6.87, 14.055, 1.917], [9.414, 13.364, 13.694], [8.015, 9.732, 1.043], [8.492, 11.773, 4.175], [6.462, 2.599, 4.081], [12.268, 12.89, 6.612], [13.775, 1.121, 4.556], [0.704, 13.78, 12.924], [9.355, 7.014, 8.558], [3.527, 1.82, 11.747], [11.56, 0.164, 11.828], [7.127, 0.425, 10.924], [7.057, 2.947, 11.809], [3.761, 7.376, 4.017], [9.038, 14.165, 4.562], [0.018, 1.453, 10.14], [7.956, 3.57, 8.371], [0.749, 3.924, 3.002]], "Se": [[7.216, 0.954, 5.609], [5.069, 2.89, 13.198], [13.134, 0.694, 13.527], [0.646, 13.521, 10.579], [5.858, 7.41, 11.282], [9.795, 1.278, 12.985], [1.649, 2.286, 8.59], [6.272, 12.304, 3.452], [8.279, 10.097, 5.845], [1.945, 2.851, 4.787], [5.209, 5.54, 3.557], [2.912, 6.996, 6.213], [0.329, 3.152, 11.786], [10.707, 12.28, 12.005], [13.87, 13.223, 3.231], [0.171, 13.419, 6.932], [2.641, 0.587, 13.631], [8.921, 7.559, 1.405], [2.062, 8.134, 2.484], [11.902, 11.18, 4.96], [9.19, 8.955, 9.984], [5.015, 9.399, 4.017], [0.426, 11.586, 13.835], [12.942, 8.837, 0.652], [8.202, 9.995, 13.018], [2.917, 13.183, 4.379], [1.566, 7.277, 13.126], [2.154, 4.345, 1.13]], "Te": [[5.612, 3.756, 9.515], [10.593, 6.983, 4.659], [4.115, 11.308, 0.354], [6.812, 13.053, 13.84], [8.185, 3.912, 0.524], [8.556, 1.044, 8.738], [13.146, 2.425, 2.229], [5.04, 1.532, 2.201], [12.265, 5.571, 13.49], [9.996, 4.715, 9.558], [8.547, 4.012, 3.232], [10.986, 11.879, 8.585], [2.701, 8.364, 9.663], [11.874, 1.288, 9.479], [12.781, 3.769, 6.797], [4.93, 7.15, 0.597], [13.455, 6.333, 9.776], [11.161, 0.771, 5.712]]}}, "run_times": ["melt and quench on a learned NEP in LAMMPS, and an anneal on PET-MAD-S 1.6, 6 runs (100 atoms): 1,006 to 1,908 s each on 4 vCPUs (AMD EPYC).", "r²SCAN+rVV10 relaxation in VASP, 6 runs (100 atoms): 287 to 1,401 s each on 16 vCPUs (AMD EPYC, Intel Xeon).", "r²SCAN response to a field in VASP, 4 runs (100 atoms): 1,054 to 3,078 s each on 16 vCPUs (AMD EPYC, Intel Xeon).", "r²SCAN+rVV10 force constants in VASP, 4 runs (100 atoms): 496 to 674 s each on 16 vCPUs (AMD EPYC, Intel Xeon).", "r²SCAN+rVV10 elastic constants in VASP, 6 runs (100 atoms): 605 to 1,113 s each on 16 vCPUs (AMD EPYC, Intel Xeon).", "HSE06 levels in VASP, 4 runs (100 atoms): 168 to 357 s each on 16 vCPUs (AMD EPYC).", "r²SCAN optical spectrum in VASP, 4 runs (100 atoms): 460 to 588 s each on 16 vCPUs (AMD EPYC, Intel Xeon)."]}